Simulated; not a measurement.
{"material": "Fe(110) on BaF₂(111) (fluorite structure)", "family": "metal films on oxides and halides", "design": {"metal": "Fe(110)", "substrate": "BaF2(111)"}, "interface": "Fe(110) on BaF₂(111) (fluorite structure)", "metal_structure": "bcc", "model": "A clean film on a clean face, at 0 K. It is strained to a common cell with at least six of its atoms to a layer, and never to a smaller one or a multiple of that, even where the two lattices match, so it usually meets the face at many different sites. The work of adhesion is the work to part them, or twice the metal's surface energy if that is less. The contact angle follows from it by the Young–Dupré equation.", "method": "r²SCAN+rVV10 with PAW at 450 eV, in the DFT code. The learned potential PET-MAD searched for the face's reconstruction and the film's placing, and DFT relaxed the lowest that it found, with the ceramic's lower half held and the film's outer layers rigid. There is no dipole correction. Each material's crystal and surface energy, and an insulator's band edges, were calculated once beforehand, and aren't among this design's timed runs.", "check_against_measurements": {"summary": "The work of adhesion was compared with published wetting, mostly read at second hand (Harding 1970, Ogino 1973, Li 1992, Gladkikh 2015, and others). Nearly all is of liquid drops, whose works were divided by 0.78, the median ratio of the liquids' measured tensions to the calculated surface energies. On 46 pairs, changes were 0.73 J/m² off, against 0.84 for predicting none, but changes of substrate alone were no better than predicting none, and Fe, Co and Ni on silica came out about 1 J/m² too low. So the least change is supported only for a change of metal. A single contact angle, fitted to all pairs, does better, at 0.60. Pairs that reacted in the laboratory were left out, though some are allowed here, such as Ti on MgO. The angle was not scored, and the height and the barrier are unchecked. Three pairs that were found later, on Y₂O₃ and BaTiO₃, were missed by 0.4 to 0.6 J/m², and leave those figures nearly as they are. Only 16 of the listed crystals were compared, so the rest are unchecked, as are films of Sb, Bi and compounds.", "properties": {"work of adhesion": {"bar": "missed, with an error in a change of 0.73 J/m² where at most 0.45 was allowed, and 73% of signs right where 80% were needed", "least_change_taken_as_resolved": "0.8 J/m²"}}, "failed": {"a work of adhesion's change between two substrates": "an error in a change of 0.68 J/m², against a bar of 0.45 and 0.60 for predicting no change"}}, "warnings": ["PET-MAD has no spin and distorts iron films, so this placing is little better than random. A defect left in the film can lower the work by about 0.25 J/m².", "The pair was screened for reactions by a potential with no spin, which can miss this metal's."], "work_of_adhesion_J_per_m2": 0.62, "work_to_part_J_per_m2": 0.62, "work_to_part_before_sides_relax_J_per_m2": 0.87, "work_to_part_by_PET_MAD_J_per_m2": 0.73, "given_back_as_sides_relax_J_per_m2": {"film": 0.18, "ceramic": 0.07}, "contact_angle_degrees": 141, "metal_surface_energy_J_per_m2": 2.84, "ceramic_surface_energy_mean_of_both_faces_J_per_m2": 0.43, "first_layer_above_highest_ceramic_atom_angstrom": 2.27, "first_layer_to_nearest_ceramic_atom": {"Fe–F": {"least_angstrom": 2.1, "mean_angstrom": 2.86, "film_atoms": 17, "film_atoms_near_the_least": 6, "near_means_within_angstrom": 0.35}, "Fe–Ba": {"least_angstrom": 3.44, "mean_angstrom": 3.64, "film_atoms": 17, "film_atoms_near_the_least": 15, "near_means_within_angstrom": 0.35}}, "in_the_top_angstrom_of_a_cell_of_the_bare_face": "1 F and 1 Ba", "area_angstrom2": 98.6, "film_principal_strains": [0.0211, -0.0139], "angle_as_laid_between_film_shortest_in_plane_bond_and_face_shortest_repeat_degrees": 5.2, "k_mesh": [3, 2, 1], "electron_barrier_with_HSE06_edges_eV": 2.8, "ceramic_HSE06_gap_on_its_mesh_eV": 8.87, "barrier_range_over_the_middle_atoms_eV": 0.24, "barrier_definition": "The bulk's HSE06 conduction edge, lined up on the electrostatic potential at the slab's middle atoms, less the slab's r²SCAN+rVV10 Fermi level. The range is the span of those atoms' line-ups. That span is between single sites of a thin, relaxed slab, and isn't the mean's error. In 173 test designs the innermost atoms alone moved the mean by at most about 0.25 eV.", "bulk_HSE06_and_r2SCAN_edges_seconds_on_16_CPUs": 5, "structure_relaxed_by_PET_MAD": {"cell_angstrom": [[-4.357, 7.546, 0.0], [-8.714, -7.546, 0.0], [0.0, 0.0, 27.743]], "elements": ["F", "F", "F", "F", "F", "F", "Ba", "Ba", "Ba", "Ba", "Ba", "Ba", "F", "F", "F", "F", "F", "F", "F", "F", "F", "F", "F", "F", "Ba", "Ba", "Ba", "Ba", "Ba", "Ba", "F", "F", "F", "F", "F", "F", "F", "F", "F", "F", "F", "F", "Ba", "Ba", "Ba", "Ba", "Ba", "Ba", "F", "F", "F", "F", "F", "F", "Fe", "Fe", "Fe", "Fe", "Fe", "Fe", "Fe", "Fe", "Fe", "Fe", "Fe", "Fe", "Fe", "Fe", "Fe", "Fe", "Fe", "Fe", "Fe", "Fe", "Fe", "Fe", "Fe", "Fe", "Fe", "Fe", "Fe", "Fe", "Fe", "Fe", "Fe", "Fe", "Fe", "Fe", "Fe", "Fe", "Fe", "Fe", "Fe", "Fe", "Fe", "Fe", "Fe", "Fe", "Fe", "Fe", "Fe", "Fe", "Fe", "Fe", "Fe", "Fe", "Fe", "Fe", "Fe", "Fe", "Fe", "Fe", "Fe", "Fe", "Fe", "Fe", "Fe", "Fe", "Fe", "Fe", "Fe", "Fe"], "positions_angstrom": [[-4.351, 2.515, 5.5], [-10.886, -1.258, 5.5], [-2.173, -1.258, 5.5], [-8.708, -5.031, 5.5], [-6.53, -1.258, 5.5], [-8.708, 2.515, 5.5], [-6.533, 1.257, 6.322], [-4.355, 5.03, 6.322], [-4.355, -2.516, 6.322], [-2.176, 1.257, 6.322], [-8.712, -2.516, 6.322], [-10.89, 1.257, 6.322], [-8.708, 0.0, 7.232], [-6.529, 3.774, 7.232], [-6.529, -3.773, 7.232], [-4.351, 0.0, 7.232], [-10.886, -3.773, 7.232], [-13.065, 0.0, 7.232], [-6.534, 1.259, 8.972], [-4.355, 5.032, 8.972], [-4.355, -2.514, 8.972], [-2.177, 1.259, 8.972], [-8.712, -2.514, 8.972], [-10.89, 1.259, 8.972], [-8.714, -0.0, 9.886], [-6.535, 3.773, 9.886], [-6.535, -3.773, 9.886], [-4.357, -0.0, 9.886], [-2.178, 3.773, 9.886], [0.0, 0.0, 9.886], [-4.358, 2.507, 10.853], [-10.885, -1.255, 10.856], [-2.161, -1.256, 10.828], [-8.7, -5.036, 10.852], [-6.541, -1.256, 10.864], [-8.721, 2.54, 10.851], [-8.701, 0.055, 12.637], [-6.497, 3.775, 12.61], [-6.573, -3.721, 12.668], [-4.356, -0.031, 12.613], [-10.886, -3.819, 12.622], [-13.04, 0.006, 12.637], [-4.362, 2.456, 13.512], [-10.863, -1.227, 13.511], [-2.103, -1.297, 13.454], [-8.728, -5.044, 13.493], [-6.553, -1.213, 13.524], [-8.724, 2.622, 13.494], [-6.69, 1.38, 14.46], [-4.113, 4.866, 14.52], [-4.248, -2.317, 14.47], [-2.278, 1.1, 14.466], [-8.82, -2.538, 14.419], [-10.775, 1.308, 14.466], [-6.222, 3.975, 16.607], [-8.272, 5.652, 16.453], [-8.99, 3.403, 16.851], [-10.578, 1.416, 16.461], [-10.023, 7.35, 16.767], [-11.006, 5.084, 16.854], [-12.328, 2.99, 16.718], [-13.033, 0.677, 16.81], [-14.404, -1.337, 16.676], [-11.459, 9.267, 16.456], [-12.498, 7.126, 16.63], [-13.563, 5.006, 16.42], [-14.699, 2.758, 16.636], [-6.954, 8.23, 16.445], [-11.099, -0.954, 16.865], [-16.913, 4.58, 16.517], [-9.004, 9.679, 16.807], [-4.894, 3.722, 18.436], [-6.864, 5.408, 18.364], [-7.448, 3.16, 18.378], [-8.823, 1.175, 18.215], [-8.288, 7.309, 18.28], [-9.358, 5.093, 18.435], [-10.617, 2.901, 18.319], [-11.442, 0.646, 18.464], [-12.712, -1.539, 18.344], [-10.328, 8.923, 18.445], [-11.354, 6.729, 18.473], [-12.519, 4.502, 18.432], [-13.47, 2.273, 18.461], [-14.557, 0.109, 18.433], [-13.871, 6.402, 18.371], [-15.117, 4.325, 18.25], [-16.053, 1.996, 18.394], [-6.42, 4.1, 20.224], [-8.214, 5.876, 20.224], [-9.239, 3.656, 20.224], [-10.264, 1.437, 20.224], [-10.008, 7.652, 20.224], [-11.033, 5.432, 20.224], [-12.058, 3.212, 20.224], [-13.083, 0.993, 20.224], [-14.108, -1.226, 20.224], [-11.802, 9.427, 20.224], [-12.827, 7.208, 20.224], [-13.852, 4.988, 20.224], [-14.877, 2.769, 20.224], [-7.188, 8.095, 20.224], [-11.289, -0.783, 20.224], [-16.671, 4.544, 20.224], [-8.982, 9.871, 20.224], [-5.01, 4.322, 22.243], [-6.804, 6.098, 22.243], [-7.829, 3.878, 22.243], [-8.854, 1.659, 22.243], [-8.598, 7.873, 22.243], [-9.623, 5.654, 22.243], [-10.648, 3.434, 22.243], [-11.673, 1.215, 22.243], [-12.698, -1.005, 22.243], [-10.392, 9.649, 22.243], [-11.417, 7.43, 22.243], [-12.442, 5.21, 22.243], [-13.467, 2.99, 22.243], [-14.492, 0.771, 22.243], [-14.236, 6.986, 22.243], [-15.261, 4.766, 22.243], [-16.286, 2.547, 22.243]]}, "structure_relaxed_by_DFT": {"cell_angstrom": [[-4.357, 7.546, 0.0], [-8.714, -7.546, 0.0], [0.0, 0.0, 27.743]], "elements": ["F", "F", "F", "F", "F", "F", "Ba", "Ba", "Ba", "Ba", "Ba", "Ba", "F", "F", "F", "F", "F", "F", "F", "F", "F", "F", "F", "F", "Ba", "Ba", "Ba", "Ba", "Ba", "Ba", "F", "F", "F", "F", "F", "F", "F", "F", "F", "F", "F", "F", "Ba", "Ba", "Ba", "Ba", "Ba", "Ba", "F", "F", "F", "F", "F", "F", "Fe", "Fe", "Fe", "Fe", "Fe", "Fe", "Fe", "Fe", "Fe", "Fe", "Fe", "Fe", "Fe", "Fe", "Fe", "Fe", "Fe", "Fe", "Fe", "Fe", "Fe", "Fe", "Fe", "Fe", "Fe", "Fe", "Fe", "Fe", "Fe", "Fe", "Fe", "Fe", "Fe", "Fe", "Fe", "Fe", "Fe", "Fe", "Fe", "Fe", "Fe", "Fe", "Fe", "Fe", "Fe", "Fe", "Fe", "Fe", "Fe", "Fe", "Fe", "Fe", "Fe", "Fe", "Fe", "Fe", "Fe", "Fe", "Fe", "Fe", "Fe", "Fe", "Fe", "Fe", "Fe", "Fe", "Fe", "Fe"], "positions_angstrom": [[-4.351, 2.515, 5.5], [-10.886, -1.258, 5.5], [-2.173, -1.258, 5.5], [-8.708, -5.031, 5.5], [-6.53, -1.258, 5.5], [-8.708, 2.515, 5.5], [-6.533, 1.257, 6.322], [-4.355, 5.03, 6.322], [-4.355, -2.516, 6.322], [-2.176, 1.257, 6.322], [-8.712, -2.516, 6.322], [-10.89, 1.257, 6.322], [-8.708, 0.0, 7.232], [-6.529, 3.774, 7.232], [-6.529, -3.773, 7.232], [-4.351, 0.0, 7.232], [-10.886, -3.773, 7.232], [-13.065, 0.0, 7.232], [-6.534, 1.259, 8.972], [-4.355, 5.032, 8.972], [-4.355, -2.514, 8.972], [-2.177, 1.259, 8.972], [-8.712, -2.514, 8.972], [-10.89, 1.259, 8.972], [-8.714, 0.0, 9.886], [-6.535, 3.773, 9.886], [-6.535, -3.773, 9.886], [-4.357, 0.0, 9.886], [-2.178, 3.773, 9.886], [0.0, 0.0, 9.886], [-4.361, 2.499, 10.815], [-10.892, -1.263, 10.798], [-2.16, -1.264, 10.793], [-8.704, -5.044, 10.826], [-6.541, -1.258, 10.831], [-8.724, 2.538, 10.787], [-8.698, 0.032, 12.561], [-6.496, 3.748, 12.551], [-6.606, -3.726, 12.601], [-4.364, -0.069, 12.564], [-10.886, -3.859, 12.57], [-13.043, 0.005, 12.574], [-4.378, 2.401, 13.484], [-10.875, -1.246, 13.43], [-2.07, -1.328, 13.424], [-8.735, -5.071, 13.507], [-6.567, -1.231, 13.526], [-8.74, 2.637, 13.407], [-6.727, 1.344, 14.401], [-4.153, 4.858, 14.365], [-4.241, -2.362, 14.39], [-2.3, 1.068, 14.437], [-8.864, -2.566, 14.378], [-10.745, 1.26, 14.334], [-6.396, 3.96, 16.83], [-8.209, 5.675, 16.473], [-9.168, 3.417, 16.851], [-10.304, 1.271, 16.383], [-9.913, 7.47, 16.822], [-10.968, 5.263, 16.868], [-12.013, 3.051, 16.865], [-13.051, 0.848, 16.842], [-14.114, -1.345, 16.83], [-11.638, 9.233, 16.472], [-12.768, 7.081, 16.849], [-13.714, 4.875, 16.428], [-14.84, 2.7, 16.82], [-7.126, 8.017, 16.487], [-11.226, -0.947, 16.909], [-16.725, 4.483, 16.402], [-8.926, 9.76, 16.914], [-4.938, 4.129, 18.739], [-6.79, 5.89, 18.729], [-7.764, 3.666, 18.768], [-8.796, 1.46, 18.641], [-8.507, 7.683, 18.725], [-9.532, 5.456, 18.744], [-10.591, 3.231, 18.783], [-11.596, 1.012, 18.737], [-12.675, -1.198, 18.777], [-10.362, 9.446, 18.761], [-11.339, 7.228, 18.77], [-12.405, 5.011, 18.747], [-13.425, 2.793, 18.779], [-14.468, 0.57, 18.737], [-14.16, 6.784, 18.777], [-15.222, 4.588, 18.639], [-16.216, 2.354, 18.78], [-6.362, 3.868, 20.767], [-8.156, 5.643, 20.767], [-9.181, 3.424, 20.767], [-10.206, 1.204, 20.767], [-9.95, 7.419, 20.767], [-10.975, 5.199, 20.767], [-12.0, 2.98, 20.767], [-13.025, 0.76, 20.767], [-14.05, -1.459, 20.767], [-11.744, 9.194, 20.767], [-12.769, 6.975, 20.767], [-13.794, 4.756, 20.767], [-14.819, 2.536, 20.767], [-7.131, 7.863, 20.767], [-11.231, -1.015, 20.767], [-16.613, 4.312, 20.767], [-8.925, 9.638, 20.767], [-4.952, 4.09, 22.786], [-6.746, 5.865, 22.786], [-7.772, 3.646, 22.786], [-8.797, 1.426, 22.786], [-8.54, 7.641, 22.786], [-9.566, 5.421, 22.786], [-10.591, 3.202, 22.786], [-11.616, 0.982, 22.786], [-12.641, -1.237, 22.786], [-10.334, 9.416, 22.786], [-11.36, 7.197, 22.786], [-12.385, 4.977, 22.786], [-13.41, 2.758, 22.786], [-14.435, 0.538, 22.786], [-14.179, 6.753, 22.786], [-15.204, 4.534, 22.786], [-16.229, 2.314, 22.786]]}, "run_times": ["search of a film's placings with PET-MAD (122 atoms): 154 s on 16 vCPUs (AMD EPYC).", "r²SCAN+rVV10 relaxation of a slab (122 atoms): 1,705 s on 60 vCPUs (Intel Xeon).", "r²SCAN+rVV10 relaxation of a slab, 5 runs (54 to 68 atoms): 34 to 430 s each on 16 vCPUs (AMD EPYC).", "r²SCAN+rVV10 levels of a slab (122 atoms): 132 s on 60 vCPUs (Intel Xeon)."]}